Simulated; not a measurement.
{"formula": "TiW2B2", "space_group": "P4/mbm", "property": "relaxed structure and formation energy", "method": {"name": "r²SCAN", "program": "our DFT code", "known_error": "On alloys and other crystals with few anions or none in our tests, it missed measured formation enthalpies by 0.05 eV per atom and volumes by 1.5% on average. Its competing phases and elements may have used any of our builds. Put on one zero, their energies agreed within 0.13 meV per atom in nine of ten, but about one magnetic run in fifty ended in another state."}, "notes": ["A learned potential took the relaxation's first steps, and DFT finished it. No distortion of lower symmetry was looked for, except any that an order of spins or orbitals brings, so the crystal may be unstable against one.", "The values with spin–orbit coupling rest on a further run, with no atom moved. All the others leave it out. In our tests on six compounds, our DFT code and VASP differed by 0.01 eV per atom on average in the coupling's effect on the formation energy.", "The hull is built from a list of measured and predicted phases of these elements, in the same method. Most of those were relaxed by a learned potential and then loosely by DFT, which in a few left the potential's cell as it was.", "In our tests the cohesive energies of 22 transition metals missed by 0.4 eV per atom on average, and a compound carries its elements' errors in proportion.", "The states at the Fermi level are averaged over about 0.1 eV.", "The formation energy is relative to ω-Ti (lower in r²SCAN than its usual form), bcc W and α-rhombohedral B.", "Our list of phases has no other structure of this formula, so none was compared."], "structure": {"cell": {"a": 5.971, "c": 3.155}, "sites": [["Ti", "2a", 0, 0, 0], ["W", "4h", 0.176, 0.676, 0.5], ["B", "4g", 0.3879, 0.8879, 0]], "relaxed_in": "r²SCAN", "before_relaxation": {"source": "a calculated one from the Alexandria database", "space_group": "P4/mbm", "cell": {"a": 6.003, "c": 3.171}, "sites": [["Ti", "2a", 0, 0, 0], ["W", "4h", 0.176, 0.676, 0.5], ["B", "4g", 0.3877, 0.8877, 0]]}}, "values": {"formation_energy_eV_per_atom": -0.602, "energy_above_hull_meV_per_atom": 67, "cohesive_energy_eV_per_atom": 7.2, "band_gap_eV": 0.0, "states_at_fermi_level_per_eV_per_atom": 0.19, "unenhanced_sommerfeld_coefficient_mJ_per_K2_per_mol_of_atoms": 0.45, "density_g_per_cm3": 12.9, "volume_Å3_per_atom": 11.25, "magnetic_order": "none", "formation_energy_with_spin_orbit_eV_per_atom": -0.582, "band_gap_with_spin_orbit_eV": 0.0, "states_at_fermi_level_with_spin_orbit_per_eV_per_atom": 0.19, "dimensions_of_bonding": 3, "is_polar": false, "nearest_neighbours_Å": {"B–B": 1.89, "W–B": 2.37, "Ti–B": 2.41}, "neighbours": {"Ti": "4 B at 2.41 Å, 8 W at 2.71 Å and 2 Ti at 3.16 Å", "W": "6 B (4 at 2.37 and 2 at 2.39 Å), 4 Ti at 2.71 Å and 7 W (1 at 2.97, 4 at 3.11 and 2 at 3.16 Å)", "B": "1 B at 1.89 Å, 6 W (4 at 2.37 and 2 at 2.39 Å) and 2 Ti at 2.41 Å"}, "lowest_mixture_of_other_formulas": [{"formula": "TiB2", "space_group": "P6/mmm", "share_of_atoms": 0.6, "formation_energy_eV_per_atom": -1.115, "structure_is_from": "the Materials Project"}, {"formula": "W", "share_of_atoms": 0.4}], "energy_above_that_mixture_meV_per_atom": 67}, "notes_on_the_results": {"notes": ["No lower state came from starting with parallel spins.", "Its electrons could fill whole bands, but these overlap the next by at least 0.71 eV."]}, "run_times": {"relaxation_and_ground_state": ["The learned potential PET-MAD, first guess at the structure, which DFT may not use (10 atoms): 12 s on 4 vCPUs (Intel Xeon).", "Our DFT code, r²SCAN single point, 5 runs (10 atoms): from 11 s (300 k-points, light settings) to 21 s (80 k-points, spin-polarised) on 4 vCPUs (Intel Xeon), summing to 76 s.", "Our DFT code, r²SCAN relaxation (10 atoms, 350 k-points, 5 steps): 29 s on 4 vCPUs (Intel Xeon).", "Our DFT code, r²SCAN single point with band energies (10 atoms, 400 k-points, bands at 190 k-points): 4 s on 16 vCPUs (AMD EPYC).", "Our DFT code, r²SCAN single point with density of states (10 atoms, 225 k-points, 1,800-point k-mesh for the density of states): 17 s on 4 vCPUs (Intel Xeon).", "Our DFT code, r²SCAN+SOC single point with density of states (10 atoms, 225 k-points, 1,800-point k-mesh for the density of states): 10 s on 16 vCPUs (AMD EPYC).", "Together these used 13 vCPU-minutes."]}}